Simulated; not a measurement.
{"formula": "Ti3PdO", "space_group": "I4/mcm", "property": "optical response and colour of a metal", "method": {"name": "r²SCAN", "program": "dft", "known_error": "In our tests on 21 metals, its reflectance near 633 nm missed the measured one by 4 percentage points in the median, but by 19 to 28 in copper, TiN and AuAl₂, and in an earlier test by 38 in VN."}, "notes": ["The spectrum is that of independent particles, without local fields or spin–orbit coupling. The free electrons' damping isn't calculated, but taken as 0.1 eV. The transitions between bands are smeared by 0.1 eV, and their lifetimes, which would smooth peaks and dips, are left out.", "A reflectance is a flat surface's at normal incidence, and the colour is that of its mirror reflection in daylight. They and ε are means over polarisations. The film is free-standing and has that mean ε, and the sunlight is AM1.5G. The sphere is far smaller than the wavelength, and a value for a range is a mean over photon energy. The dip is the lowest clear local minimum from 390 to 750 nm, and its place is only rough.", "These are the figures of the magnetic order that is given, and can change much with that order. The plasma energy and colour can be far off if the moments are false.", "The lowest plasmon is taken as the first energy at which ε₁ rises through zero with an ε₂ under 2, or under 5 if that zero is sharp. The strongest peak of energy loss can lie far higher. Over 8 eV ε₁ often grazes zero, so the plasmon can be many eV wide, and another zero could have counted. Its energy hasn't been tested against measurement."], "caution": "The crystal's structure or ground state is in some doubt; see the notes after the results.", "structure": {"cell": {"a": 5.67, "c": 8.5}, "sites": [["Ti", "4a", 0, 0, 0.25], ["Ti", "8h", 0.203, 0.703, 0], ["Pd", "4b", 0, 0.5, 0.25], ["O", "4c", 0, 0, 0]], "relaxed_in": "r²SCAN", "starting_structure": "a calculated one from the Materials Project"}, "values": {"unscreened_plasma_energy_of_free_electrons_eV": 2.92, "least_unscreened_plasma_energy_over_polarisations_eV": 2.54, "polarisation_of_plasmon_and_onset": "along c", "lowest_plasmon_eV": 8.68, "interband_onset_eV": null, "reflectance_percent": {"450 nm": 52, "550 nm": 49, "633 nm": 53, "650 nm": 54}, "permittivity_at_633_nm": {"ε1": -0.32, "ε2": 17}, "dip_in_reflectance": {"wavelength_nm": 560, "reflectance_percent": 48}, "interband_ε2": {"0.5 eV": 55, "0.75 eV": 48, "1 eV": 38, "1.25 eV": 31, "1.5 eV": 26, "2 eV": 17, "3 eV": 14, "5 eV": 9.2}, "plasmonic_quality_−ε1/ε2_at_633_nm": 0.02, "colour_CIELAB": {"L*": 76, "a*": 2, "b*": -2, "C*": 3}, "sunlight_absorbed_by_an_opaque_piece_percent": 43, "daylight_through_a_10_nm_film_percent": 25, "width_of_hyperbolic_range_eV": 0.0, "absorption_of_a_small_sphere_in_water_um2_per_um3": {"400 to 700 nm": 15, "700 to 1350 nm": 5.0}, "mean_interband_ε2_from_800_to_2500_nm": 39}, "ground_state": {"method": "r²SCAN", "program": "dft", "energy_above_hull_meV_per_atom": 20, "magnetic_order": "ferromagnetic", "kind_of_order_is_decided_in_this_method": false}, "notes_on_the_results": {"notes": ["The free electrons' plasma energy is 2.92 eV (2.5 across c and 3.6 along c). The plasmon is given for light polarised along c, where the crystal conducts best. That polarisation's ε₁ first rises through zero at 2.20 eV, but with an ε₂ of 12 that is too damped to count as a plasmon. The lowest zero that is sharp, or has little loss, is the plasmon at 8.68 eV.", "For light polarised along c, the ε₂ of the transitions between bands is already over 1 at 0.3 eV, the lowest energy that is looked at, so no onset is given. A clear window, in which it stays under 1 just above the plasmon, is looked for only where the plasmon lies under 5 eV.", "At 633 nm, by axis, ε is 2.2 + 18i across c and −5.3 + 16i along c. Depending on the polarisation, it reflects 50% across c and 58% along c, a contrast of 7 points by the unrounded values.", "The absorption of a small sphere of it in water has no strong, clear peak between 0.5 and 5 eV, but rises to 55 μm² per μm³ by 5 eV. The sphere's plasmon needs ε₁ near −3.5 and a small ε₂.", "From 0.50 eV to 1.52 eV, ε₁ is negative for one polarisation and positive for another, and that is the widest of several such stretches. But to count as hyperbolic it has to be larger in size than ε₂ in both, and no such range is 0.05 eV wide. Within that stretch it comes nearest at 0.72 eV, where ε is 11 + 46i across c and −16 + 59i along c.", "The remaining notes are on the crystal's structure and ground state.", "The magnetic order is undecided, since the lowest states are too close to rank with confidence. DFT often gives a metal weak moments that the real one lacks, so this one's may not be real."]}, "run_times": {"this_property": ["r²SCAN single point with independent-particle optics (10 atoms, 576 k-points, 288-point k-mesh for the optics, 145 bands, k·p interpolation between the k-points, spin-polarised): 2.2 min on 4 vCPUs (AMD EPYC)."]}}